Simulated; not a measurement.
{"formula": "SrCaMgBi2", "space_group": "Cmc2_1", "property": "phonon spectrum", "method": {"name": "harmonic phonons by finite displacements in r²SCAN+rVV10", "program": "The DFT code for the forces and phonopy 4.13 for the interpolation, with our own scripts for the force constants and sums", "known_error": "In our tests of r²SCAN on insulators without moments, the highest optical frequency at Γ, without any longitudinal shift, was typically 1.3% from the measured one (91 crystals) and the entropy at 298 K 1.2% (62), with nine in ten within about 6 and 4%, but one soft polar mode was 30% too low."}, "notes": ["The force constants are from frozen waves at 6 distinct wavevectors, on a superlattice that is at least 9 Å across.", "The LO–TO splitting is from Born charges and ε∞ found by perturbation theory with r²SCAN.", "The optical frequencies at Γ are without the shift of the longitudinal modes.", "On a superlattice under 10 Å across the displacements may be off by 5% or more, since it has few of the long waves on which they rest.", "The sums over the modes are given whether or not the crystal survives to each temperature, and leave out anharmonicity and thermal expansion.", "An instability between the calculated wavevectors could be missed, as could a weak one to a uniform strain.", "The Debye temperature is that of a Debye spectrum with the same mean frequency, and can lie far from the usual one, which rests on the sound waves.", "The dispersion's lines are in the reciprocal axes of the conventional cell, and run from Γ up to the wave that doubles the primitive cell. A point with * is interpolated, which is least sure for the lowest branches, and can make a real mode imaginary. At ζ = 0 the longitudinal modes have their shift for that direction. On a superlattice under 10 Å across, a low mode with * can be off by half or more, as one was in our test of HfVGe.", "Wavevectors q are in the reciprocal axes of the conventional cell. After ≡ comes the shortest equivalent one.", "The vibrations are calculated without spin–orbit coupling, which can shift them with such heavy atoms.", "The remaining notes are on the crystal's structure and ground state.", "The ground state's two gaps alone don't show whether spin–orbit coupling has inverted the bands.", "Without spin–orbit coupling, the gap in r²SCAN+rVV10 of a compound of Pb, Bi or Po can be far wider than the real one, as it is in PbTe and Bi₂Te₃.", "With spin–orbit coupling a gap in r²SCAN+rVV10 is usually too narrow, unless the bands are inverted, so it needn't be nearer the real one than the gap without."], "values": {"has_imaginary_modes": false, "highest_frequency_cm-1": 272, "optical_frequencies_at_gamma_cm-1": [48, 50, 56, 57, 60, 71, 72, 73, 79, 82, 88, 96, 101, 113, 114, 135, 153, 154, 163, 163, 166, 170, 229, 240, 242, 248, 249], "highest_longitudinal_frequency_at_gamma_cm-1": 256, "frequencies_at_zone_boundary_cm-1": {"q = (1, 0, 0) ≡ (0, 1, 0)": [24, 38, 40, 46, 50, 55, 59, 60, 61, 70, 71, 74, 76, 83, 100, 100, 116, 132, 135, 153, 156, 163, 163, 170, 171, 226, 242, 243, 248, 249], "q = (0, 0, 1/2)": [33, 33, 42, 42, 44, 44, 64, 64, 72, 72, 73, 73, 87, 87, 97, 97, 115, 115, 147, 147, 158, 158, 166, 166, 207, 207, 247, 247, 248, 248], "q = (1, 0, 1/2) ≡ (0, 1, 1/2)": [36, 36, 52, 52, 59, 59, 62, 62, 62, 62, 72, 72, 80, 80, 100, 100, 118, 118, 145, 145, 158, 158, 167, 167, 203, 203, 246, 246, 248, 248], "q = (1/2, 1/2, 1/2)": [38, 38, 56, 56, 61, 61, 64, 64, 70, 70, 79, 79, 87, 87, 107, 107, 113, 113, 145, 145, 148, 148, 173, 173, 188, 188, 237, 237, 266, 266], "q = (1/2, 1/2, 0)": [42, 42, 49, 59, 59, 62, 64, 66, 71, 72, 76, 81, 83, 92, 104, 108, 112, 113, 141, 145, 145, 148, 152, 183, 189, 194, 227, 245, 256, 272]}, "dispersion_cm-1": {"(ζ, 0, 0)": {"ζ = 0": [0, 0, 0, 48, 50, 56, 57, 60, 71, 72, 73, 79, 82, 88, 100, 101, 113, 114, 135, 153, 154, 163, 166, 170, 187, 229, 240, 242, 248, 256], "ζ = 1/2*": [42, 43, 49, 52, 62, 63, 65, 67, 70, 71, 77, 80, 86, 88, 105, 110, 111, 112, 141, 145, 145, 148, 152, 183, 189, 194, 227, 245, 256, 272], "ζ = 1": [24, 38, 40, 46, 50, 55, 59, 60, 61, 70, 71, 74, 76, 83, 100, 100, 116, 132, 135, 153, 156, 163, 163, 170, 171, 226, 242, 243, 248, 249]}, "(0, ζ, 0)": {"ζ = 0": [0, 0, 0, 48, 50, 56, 57, 60, 71, 72, 73, 79, 82, 88, 96, 101, 113, 135, 138, 153, 154, 163, 163, 170, 170, 230, 242, 244, 248, 249], "ζ = 1/2*": [15, 22, 30, 44, 55, 57, 59, 60, 61, 71, 74, 76, 80, 86, 98, 101, 114, 134, 136, 153, 155, 163, 163, 170, 171, 228, 242, 243, 248, 249], "ζ = 1": [24, 38, 40, 46, 50, 55, 59, 60, 61, 70, 71, 74, 76, 83, 100, 100, 116, 132, 135, 153, 156, 163, 163, 170, 171, 226, 242, 243, 248, 249]}, "(0, 0, ζ)": {"ζ = 0": [0, 0, 0, 48, 51, 57, 57, 69, 71, 72, 73, 79, 82, 88, 96, 101, 114, 114, 143, 153, 158, 163, 163, 166, 180, 229, 240, 244, 248, 249], "ζ = 1/4*": [18, 24, 29, 47, 47, 54, 57, 71, 71, 72, 73, 75, 84, 88, 96, 99, 114, 114, 143, 155, 156, 161, 162, 168, 189, 224, 243, 246, 248, 249], "ζ = 1/2": [33, 33, 42, 42, 44, 44, 64, 64, 72, 72, 73, 73, 87, 87, 97, 97, 115, 115, 147, 147, 158, 158, 166, 166, 207, 207, 247, 247, 248, 248]}}, "density_of_states": {"bin_width_cm-1": 20, "percent_of_modes": [0, 6, 12, 21, 8, 12, 2, 12, 6, 5, 2, 3, 9, 2]}, "mean_frequency_cm-1": 121, "mean_frequency_by_element_cm-1": {"Sr": 90, "Ca": 159, "Mg": 211, "Bi": 72}, "debye_temperature_of_the_mean_frequency_K": 232, "widest_gap_cm-1": 0, "zero_point_energy_meV_per_atom": 22.5, "vibrational_free_energy_meV_per_atom": {"50 K": 21, "100 K": 14, "200 K": -14, "298 K": -53, "600 K": -217, "1000 K": -495}, "vibrational_entropy_J_per_K_mol_atoms": {"50 K": 7.9, "100 K": 18.8, "200 K": 33.6, "298 K": 43.0, "600 K": 60.1, "1000 K": 72.8}, "isochoric_heat_capacity_J_per_K_mol_atoms": {"50 K": 12.0, "100 K": 19.1, "200 K": 23.1, "298 K": 24.1, "600 K": 24.7, "1000 K": 24.9}, "isochoric_specific_heat_at_298_K_J_per_g_K": 0.211, "mean_on_site_force_constant_N_per_m": {"Sr": 47, "Ca": 64, "Mg": 68, "Bi": 78}, "rms_displacement_along_one_axis_at_298_K_Å": {"Sr": 0.128, "Ca": 0.113, "Mg": 0.118, "Bi": 0.107}, "rms_displacement_along_one_axis_at_0_K_Å": {"Sr": 0.05, "Ca": 0.055, "Mg": 0.062, "Bi": 0.037}, "rms_displacement_by_axis_at_298_K_Å": {"Sr": {"a": 0.115, "b": 0.105, "c": 0.159}, "Ca": {"a": 0.108, "b": 0.128, "c": 0.102}, "Mg": {"a": 0.106, "b": 0.116, "c": 0.131}, "Bi": {"a": 0.093, "b": 0.105, "c": 0.122}}}, "structure": {"cell": {"a": 4.798, "b": 18.331, "c": 7.412}, "sites": [["Sr", "4a", 0, 0.1978, 0], ["Ca", "4a", 0, 0.02, 0.2968], ["Mg", "4a", 0, 0.4035, 0.1245], ["Bi", "4a", 0, 0.1715, 0.5179], ["Bi", "4a", 0, 0.4371, 0.517]], "relaxed_in": "r²SCAN+rVV10", "starting_structure": "a guess, made by putting other elements into another crystal's structure, and relaxing or resizing it with learned potentials"}, "ground_state": {"method": "r²SCAN+rVV10", "program": "dft", "energy_above_hull_meV_per_atom": 0, "magnetic_order": "none"}, "notes_on_the_results": {"notes": ["The zone's boundary is listed only where a wave doubles the cell. The softest mode there has 83% of its kinetic energy on Bi, and moves the atoms mostly along c.", "The spectrum has no gap wider than 6 cm⁻¹."]}, "run_times": {"this_property": ["r²SCAN+rVV10 single point (10 atoms, 192 k-points): 40 s on 4 vCPUs (AMD EPYC).", "r²SCAN+rVV10 single point, 80 runs: from 16 s (10 atoms, 192 k-points) to 53 s (20 atoms, 96 k-points) on 16 vCPUs (AMD EPYC), summing to 50 min.", "r²SCAN DFPT permittivity and Born charges with their ground state (10 atoms, 80 k-points, 630-point k-mesh for the density and further k-points of its own for the field's response): 2.7 min on 16 vCPUs (AMD EPYC).", "phonopy, phonon spectrum and thermal properties from given force constants (10 atoms): 3 s on 4 vCPUs (Intel Xeon).", "phonopy, phonon density of states from given force constants (10 atoms): 2 s on 4 vCPUs (Intel Xeon).", "phonopy, phonon dispersion from given force constants (10 atoms): 1 s on 4 vCPUs (Intel Xeon).", "Together these used 14 vCPU-hours."]}}